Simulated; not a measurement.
{"formula": "Li3Sc2TiS6", "space_group": "C2/m", "property": "magnetic ground state among collinear orders", "method": {"name": "r²SCAN", "program": "dft", "known_error": "On insulators without a U in our tests, it told rightly whether a magnet has a net moment or is an antiferromagnet in 124 of 135, missed measured ordered moments by 0.4 μB on average, and gave an order to 9 of 22 that really have none. Its competing phases and elements may have used any of our builds. Put on one zero, their energies agreed within 0.13 meV per atom in nine of ten, but about one magnetic run in fifty ended in another state."}, "notes": ["The moments are spins alone, and a site's is that within a sphere whose radius is about 0.4 of its atom's shortest bond."], "caution": "Some of these results are doubtful; see the notes after them.", "structure": {"cell": {"a": 6.322, "b": 10.936, "c": 6.413, "beta": 108.78}, "sites": [["Li", "2a", 0, 0, 0], ["Li", "4g", 0, 0.3342, 0], ["Sc", "4h", 0, 0.1698, 0.5], ["Ti", "2d", 0, 0.5, 0.5], ["S", "4i", 0.2544, 0, 0.7339], ["S", "8j", 0.2447, 0.3367, 0.7402]], "relaxed_in": "r²SCAN", "starting_structure": "a calculated one from the Alexandria database"}, "values": {"magnetic_order": "antiferromagnetic", "kind_of_order_is_decided_in_this_method": true, "net_moment_μB_per_formula_unit": 0.0, "site_moments_μB": {"Ti": [0.74, -0.74]}, "list_of_orders": [{"order": "the ground state's order (spins opposed in 2/3 of the Ti–Ti pairs at 6.32 Å, all at 6.41 Å and all at 7.42 Å)", "energy_meV_per_magnetic_atom": -6.0}, {"order": "spins opposed in 2/3 of the Ti–Ti pairs at 6.32 Å, none at 6.41 Å and all at 7.42 Å", "energy_meV_per_magnetic_atom": -5.4}, {"order": "spins opposed in 2/3 of the Ti–Ti pairs at 6.32 Å, none at 6.41 Å and none at 7.42 Å", "energy_meV_per_magnetic_atom": -4.2}, {"order": "spins opposed in 2/3 of the Ti–Ti pairs at 6.32 Å, all at 6.41 Å and none at 7.42 Å", "energy_meV_per_magnetic_atom": -2.7}, {"order": "parallel spins", "energy_meV_per_magnetic_atom": 0}]}, "ground_state": {"method": "r²SCAN", "program": "dft", "energy_above_hull_meV_per_atom": 18}, "notes_on_the_results": {"notes": ["By their coarse meshes of k-points, the list's energies can be several meV off.", "Spins are opposed in 2/3 of the Ti–Ti pairs at 6.32 Å and in all at 6.41 Å. With its spins parallel, the net moment is 1.00 μB per formula unit, which counts the spin outside the spheres too.", "This is the lowest state found from seven collinear starts. The list's distances and energies, per Ti, are from rougher runs with fewer k-points, on the structure relaxed from parallel spins. With the full k-points, and relaxed only where that promised a gain, this state lies 6.0 meV per Ti below parallel spins. Relaxing this order promised next to no gain, so its structure is the one to which the parallel start relaxed. The list leaves out further states, from −2.3 up.", "Calculated moments can open a gap as narrow as this crystal's in one that is really a metal, as r²SCAN's do in TaSe₂, though a real gap may also be wider."]}}